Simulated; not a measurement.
{"formula": "Sr3O(CO4)", "space_group": "I4/mcm", "property": "point defect", "of": {"defect": "interstitial Sr"}, "method": {"name": "r²SCAN supercell at one k-point, searched from several starting structures in PBEsol, corrected for its size, and set against HSE06's band edges", "program": "VASP 6.6.1, with our DFT code for the band edges and the permittivity, and pydefect 0.10.1 for the correction"}, "notes": ["Charges from +2 to −2 were calculated, in a supercell of 72 atoms whose images lie 9.6 Å apart. There, at one mean-value k-point, away from Γ, VASP relaxed eleven defect structures with PBEsol, and then, with r²SCAN, the best at each charge that the defect held. A relaxation stops, often at its first step in the second functional, once it is predicted to gain under 4 meV more in the first or 8 meV in the second, and that gain is counted. One that runs out of steps may have up to 50 meV left. The size correction (after Kumagai and Oba) uses a static permittivity of 13.6 to 17.1 by axis.", "Each charge's spin was chosen at a k-point that splits degenerate levels, and in PBEsol unless another came close there, so a higher one may be the true one. Only its likeliest places were calculated, so a lower one may have been missed. Only the nearest neighbours are listed, so longer bonds may be left out.", "The remaining notes are on the crystal's structure and ground state.", "The gap in r²SCAN is typically 20 to 30% too narrow, by our tests."], "caution": "Some of these results are doubtful; see the notes after them.", "values": {"stable_charges": null, "transition_levels": null, "formation_energy_with_fermi_level_at_valence_band_top_eV": null, "formation_energy_with_fermi_level_in_mid_gap_eV": null}, "structure": {"cell": {"a": 6.816, "c": 10.023}, "sites": [["Sr", "4a", 0, 0, 0.25], ["Sr", "8h", 0.1814, 0.6814, 0], ["C", "4b", 0, 0.5, 0.25], ["O", "4c", 0, 0, 0], ["O", "16l", 0.1182, 0.6182, 0.3328]], "relaxed_in": "r²SCAN", "starting_structure": "a guess, made by putting other elements into a known structure and scaling its cell"}, "ground_state": {"method": "r²SCAN", "program": "our DFT code", "energy_above_hull_meV_per_atom": 71, "magnetic_order": "none"}, "notes_on_the_results": {"notes": ["The band edges are HSE06's, by our DFT code, 6.6 eV apart. Aligned by the mean electrostatic potential, HSE06's valence-band top lies 0.80 eV below r²SCAN's, and its conduction-band bottom 0.37 eV above r²SCAN's, whose gap is 5.41 eV with the supercell's settings. Unless it is said below, a deep level stays put while those edges move, so its depth changes by that edge's shift.", "The defect's levels aren't settled, since at a charge of +2 and −2 a run didn't finish or didn't settle.", "The study goes on without counting those runs of the defect, so none of the numbers below is settled. As the Fermi level rises through the gap, the defect's charge goes from +2 to +1, then 0, then −1, then −2. (+2/+1) lies 5.01 eV above the valence-band top and 1.57 eV below the conduction-band bottom. (+1/0) lies 5.15 eV above the valence-band top and 1.43 eV below the conduction-band bottom. (0/−1) lies 5.57 eV above the valence-band top and 1.02 eV below the conduction-band bottom. (−1/−2) lies 6.36 eV above the valence-band top and 0.23 eV below the conduction-band bottom.", "At a charge of +2, it has 6 O at 2.24 to 2.61 Å, 1 Sr at 2.60 Å and 1 C at 2.72 Å, and one Sr atom has moved 1.2 Å away from it. At a charge of +1, with one unpaired electron and 61% of the atoms' spin on two Sr, it has 5 O at 2.32 to 2.53 Å, 1 C at 2.52 Å and 2 Sr at 2.77 Å, and 2 Sr atoms have moved 0.8 to 0.9 Å away from it. At a charge of 0, with two unpaired electrons and 69% of the atoms' spin on three Sr, it has 5 O at 2.36 to 2.60 Å, 1 C at 2.54 Å and 2 Sr at 2.67 to 2.78 Å, and one Sr atom has moved 1.0 Å away from it. At a charge of −1, with one unpaired electron and 55% of the atoms' spin on two Sr, it has 5 O at 2.39 to 2.63 Å, 1 C at 2.56 Å and 2 Sr at 2.66 to 2.74 Å, and 2 O atoms have moved 0.9 to 1.0 Å away from it. At a charge of −2, it has 5 O at 2.39 to 2.67 Å, 1 C at 2.58 Å and 2 Sr at 2.66 to 2.81 Å, and 2 O atoms have moved 0.8 to 1.0 Å away from it.", "Formation energy, not settled: 7.23 eV with the Fermi level in mid-gap (0.64 eV at the valence-band top and 9.57 eV at the conduction-band bottom), under the conditions of growth that favour the defect most, with a chemical potential, counted from the element at 0 K, of −2.77 eV for Sr, in equilibrium with elemental C, solid SrO from the Materials Project and solid SrCO₃ from the Materials Project. Under the conditions that favour it least, it costs 2.08 eV more. These energies put the crystal 71 meV per atom above its competing phases of other formulas, so it is taken as level with them, which narrows the chemical potentials' range or fixes them.", "At a charge of +1 the defect can capture a hole from the valence-band top, which frees 5.01 eV. Its luminescence isn't settled, since its levels aren't, so these numbers are only for information. The atoms then move, by 13.2 amu^½ Å in mass-weighted distance, and give 1.47 eV to phonons, so the emission peaks at 3.54 eV. Of that relaxation, 0.36 eV is the correction for the cell's size, mostly for the ions' polarisation beyond it. The motion and its forces are only those within the cell. By the forces that set off that motion, the phonons' mean energy is 37 meV, and so the Huang–Rhys factor is 40. That makes the band 0.55 eV wide at half its height in the cold, and 0.70 eV at 300 K. The two states' parabolas cross 2.1 eV up, which is the classical barrier to capture without light. Any error in HSE06's gap passes into these energies.", "At a charge of +2 and −2 at least one starting structure didn't settle, or rearranged the whole cell, and is left out. That near the conduction-band bottom, and at so high a charge, (−1/−2) may not lie in the gap at all, given the error of the correction for the cell's size. At a charge of −1 or −2 the defect has more electrons than its kind usually holds. The extra electrons may be trapped on the host's atoms beside it, and no run shows whether they would be lower if trapped far away."], "on_the_method": {"known_error": "This sort of defect wasn't checked systematically, but donors' levels deeper than 0.1 eV were 0.4 eV from measured ones on average, and anion vacancies' 0.6 eV; formation energies were 0.5 eV off for Schottky and Frenkel pairs, nearly all in halides, and a like calculation of neutral oxygen vacancies was 0.8 eV off."}}, "run_times": {"this_property": ["Our DFT code, r²SCAN single point (18 atoms, 75 k-points): 6 s on 4 vCPUs (Intel Xeon).", "Our DFT code, HSE06 single point with band energies (18 atoms, 3×3×3 k-mesh, bands at 2 k-points): 27 s on 16 vCPUs (AMD EPYC).", "Our DFT code, r²SCAN single point with band energies (18 atoms, 75 k-points, bands at 4 k-points): 13 s on 4 vCPUs (Intel Xeon).", "Our DFT code, r²SCAN DFPT Γ-point phonons, permittivity and Born charges with their ground state (18 atoms, 75 k-points, further k-points of its own for the field's response): 41 s on 16 vCPUs (Intel Xeon).", "pydefect, finite-size charge corrections, 14 runs: 2 to 4 s each on 4 vCPUs (AMD EPYC), summing to 41 s.", "Its runs, timed or not, include those on the perfect crystal, and any on an element, but not those behind its hull of competing phases."]}}